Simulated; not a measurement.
{"formula": "Cs2AgBiCl6", "space_group": "Fm-3m", "property": "the elastic constants, and the bulk, shear and Young's moduli", "method": {"name": "small strains, starting from the crystal as relaxed in MS2", "program": "VASP 6.6.1", "run_in": "MS2", "as_run": ["VASP strained the relaxed crystal, in MS2."], "in_general": "The cell is strained slightly along each independent direction, its atoms are relaxed, and the elastic constants are read from the stresses, in the ground state's own method and magnetic order. The moduli are Hill's means for a dense polycrystal at 0 K. They say how a perfect crystal gives at first, and nothing of when it yields or breaks. Our DFT code, VASP or ABINIT gives the forces and stresses, and our own scripts fit the constants to them. Outside our DFT code they also relax the atoms, and they correct VASP's stress for its cutoff."}, "notes": ["VASP strained the relaxed crystal, in MS2."], "structure": {"cell": {"a": 10.809}, "sites": [["Cs", "8c", 0.25, 0.25, 0.25], ["Ag", "4a", 0, 0, 0], ["Bi", "4b", 0.5, 0.5, 0.5], ["Cl", "24e", 0.2497, 0, 0]], "relaxed_in": "MS2", "starting_structure": "a measured one from the Crystallography Open Database"}, "values": {"bulk_modulus_in_GPa": 27, "shear_modulus_in_GPa": 10, "Young's_modulus_in_GPa": 26}, "notes_on_the_results": {"notes": ["Elastic constants in GPa (atoms relaxed under strains of about 1%): C₁₁ = 43.4, C₁₂ = 19.3, C₄₄ = 8.3.", "A polycrystal, by Hill's mean: bulk modulus 27.3 GPa, shear modulus 9.7 GPa, Young's modulus 25.9 GPa, Poisson's ratio 0.34."]}, "run_times": {"this_calculation": ["The learned potential PET-OMat, finite-difference Hessian to precondition DFT's relaxation, 3 runs (10 atoms): 9 to 10 s each on 4 vCPUs (AMD EPYC), summing to 28 s.", "VASP, MS2 relaxation in a fixed cell for the elastic constants, 3 runs (10 atoms, 4×4×4 k-mesh): from 2.5 min (2 steps) to 4.6 min (3 steps) on 16 vCPUs, summing to 11 min.", "Together these used 2.9 vCPU-hours."]}}